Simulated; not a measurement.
{"formula": "CsSbF6", "space_group": "R-3m", "property": "orbital make-up of the electronic states", "method": {"name": "r²SCAN, with Löwdin's projections of the states", "program": "our DFT code", "known_error": "In our tests on 61 crystals, our DFT code and VASP agreed within 0.05 eV on a centre and 1 point on a share nine times in ten, but another choice of orbitals often changes a share by 10 to 60% of itself, and typically moves a centre by 0.1 eV, or by 0.3 for an early metal's d and 0.7 for a metal's p."}, "notes": ["Our DFT code projects the states on free atoms' orbitals, made orthogonal by Löwdin's method, and our own script averages over energy, so counts and shares are approximate.", "A shell's centre is the mean energy of the middle 80% of its filled states, over all its element's atoms, and its marks are the means around their 10% and 90% points. Its count includes its share of the bonds, so a formally empty shell has one too.", "What a shell has below the lowest energy that is counted, as in the 2s bands of N, O and F, is left out, so its count can be short.", "Energies are from the valence-band top, and states are counted down to −12 eV, or −17 for Cs 5p and Sb 5s. A shell may have gaps between its marks, so its centre is a mean and needn't be a level. Weight in a distant band can pull a mark far out, and the centre too.", "The shares of the highest filled and the lowest empty state are means over any states that are degenerate with them. Those within 0.3 eV can differ, since a flatter band nearby can outweigh that state.", "The rest of the states lies in shells that aren't named, such as most elements' outer s, or in no orbital, as between the atoms. At the lowest empty state it is so large that the named shells are a poor description. Most metals' empty p shells aren't projected on, so their neighbours' counts and shares take in part of that weight.", "The empty d shell of Cs isn't projected on, so the other atoms' shares take in part of that weight.", "These states are calculated without spin–orbit coupling, which would split Cs 5p and Sb 5p.", "The remaining notes are on the crystal's structure and ground state.", "The gap of a halide in r²SCAN is typically 25 to 35% too narrow, by our tests."], "structure": {"cell": {"a": 8.036, "c": 8.103}, "sites": [["Cs", "3a", 0, 0, 0], ["Sb", "3b", 0, 0, 0.5], ["F", "18h", 0.1102, 0.8898, 0.6375]], "relaxed_in": "r²SCAN", "starting_structure": "a calculated one from the Alexandria database"}, "values": {"filled_shells": {"Cs 5p": {"electrons_per_atom": 6.0, "centre_eV": -3.13, "lower_mark_eV": -3.7, "upper_mark_eV": -1.8}, "Sb 5s": {"electrons_per_atom": 0.6, "centre_eV": -6.52, "lower_mark_eV": -6.6, "upper_mark_eV": -6.5}, "Sb 5p": {"electrons_per_atom": 0.8, "centre_eV": -3.33, "lower_mark_eV": -3.8, "upper_mark_eV": -2.3}, "F 2p": {"electrons_per_atom": 5.6, "centre_eV": -1.26, "lower_mark_eV": -3.7, "upper_mark_eV": -0.2}}, "shares_within_0.3_eV_of_the_valence_band_top_percent": {"F 2p": 99, "the rest": 1}, "shares_within_0.3_eV_of_the_conduction_band_bottom_percent": {"Sb 5s": 37, "F 2p": 30, "the rest": 33}, "shares_of_the_highest_filled_state_percent": {"F 2p": 100}, "shares_of_the_lowest_empty_state_percent": {"Sb 5s": 33, "F 2p": 27, "the rest": 40}}, "ground_state": {"method": "r²SCAN", "program": "our DFT code", "energy_above_hull_meV_per_atom": 0, "magnetic_order": "none"}, "notes_on_the_results": {"notes": ["The highest energy at which Cs 5p holds most of the states is −2.54 eV, and the next band begins 0.75 eV above that."]}, "run_times": {"this_property": ["Our DFT code, r²SCAN single point with density of states (8 atoms, 5×5×5 k-mesh, 11×11×11 k-mesh for the density of states): 5 s on 16 vCPUs (Intel Xeon)."]}}